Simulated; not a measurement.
{"formula": "LaMg2Cu", "space_group": "Cmcm", "property": "electric field gradients and quadrupole couplings", "method": {"name": "r²SCAN", "program": "dft", "known_error": "In our tests on 74 crystals, 83 quadrupole couplings of various elements lay typically 10% from the measured ones, and within 25% four times in five, though small ones can be far off."}, "notes": ["The gradients are for atoms at rest. Vzz is the tensor's principal value of largest size. A coupling is the size of eQVzz/h, for the isotope's tabulated quadrupole moment Q (Stone, IAEA, INDC(NDS)-0833, 2021)."], "caution": "Some of these results are doubtful; see the notes after them.", "structure": {"cell": {"a": 4.526, "b": 10.195, "c": 8.119}, "sites": [["La", "4c", 0, 0.0523, 0.25], ["Mg", "8f", 0, 0.3454, 0.0552], ["Cu", "4c", 0, 0.7666, 0.25]], "relaxed_in": "r²SCAN", "starting_structure": "a calculated one from the Open Quantum Materials Database"}, "values": {"sites": {"La": {"Vzz_1e21_V_per_m2": -6.64, "asymmetry": 0.19, "isotope": "139La", "quadrupole_coupling_size_MHz": 33.1, "highest_NQR_line_MHz": 7.06}, "Mg": {"Vzz_1e21_V_per_m2": -0.56, "asymmetry": 0.81, "isotope": "25Mg", "quadrupole_coupling_size_MHz": 2.7, "highest_NQR_line_MHz": 0.738}, "Cu": {"Vzz_1e21_V_per_m2": 6.54, "asymmetry": 0.01, "Vzz_axis": "along b (towards a neighbouring La)", "isotope": "63Cu", "quadrupole_coupling_size_MHz": 34.8, "highest_NQR_line_MHz": 17.4}}}, "ground_state": {"method": "r²SCAN", "program": "dft", "energy_above_hull_meV_per_atom": 0, "magnetic_order": "none"}, "notes_on_the_results": {"notes": ["By Löwdin's projections, Cu's d orbitals hold 9.77 electrons, and dxy + dx²−y² − (dxz + dyz)/2 − dz² is +0.03, with z along the axis of Vzz. These counts move charge from anions to cations, so they compare only between sites with like neighbours, and to about 0.03 electron. A positive imbalance makes Vzz more positive, but uneven p orbitals, which aren't counted, often outweigh it.", "At La and Mg, a coarser mesh of k-points may change the gradient by up to a quarter, or by 0.04 × 10²¹ V/m² where it is small.", "Where the asymmetry is near 1, Vzz's sign and axis say little."]}, "run_times": {"this_property": ["r²SCAN single point with electric field gradients, 2 runs (8 atoms): 14 s (1,024 k-points) and 22 s (2,160 k-points) on 16 vCPUs.", "r²SCAN single point (8 atoms, 480 k-points): 27 s on 4 vCPUs (AMD EPYC).", "Together these used 11 vCPU-minutes."]}}